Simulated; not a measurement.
{"formula": "La5O2NS4", "space_group": "C2/m", "property": "quasiparticle band gap", "method": {"name": "G₀W₀ from r²SCAN, without phonons or spin–orbit coupling, but for the values that name the coupling", "program": "dft", "known_error": "In our tests on 25 oxides such as SnO₂, CaO and LaAlO₃, G₀W₀ from r²SCAN missed 12 measured band gaps by 0.4 eV on average, either way, and lay 0.3 above 13 edges of absorption."}, "notes": ["For the gap with spin–orbit coupling, each band edge is moved as the coupling moves it in r²SCAN.", "The DFT code gives the quasiparticle levels, and our own scripts extrapolate them in plane waves and k-points and interpolate them onto a denser mesh of k-points.", "Coordinates of k are in the reciprocal axes of the conventional cell."], "structure": {"cell": {"a": 15.785, "b": 4.097, "c": 16.789, "beta": 101.03}, "sites": [["La", "4i", 0.0165, 0, 0.1673], ["La", "4i", 0.0777, 0, 0.5933], ["La", "4i", 0.2666, 0, 0.2064], ["La", "4i", 0.3591, 0, 0.5859], ["La", "4i", 0.3756, 0, 0.9755], ["O", "4i", 0.138, 0, 0.0964], ["O", "4i", 0.4966, 0, 0.0857], ["N", "4i", 0.0728, 0, 0.4504], ["S", "4i", 0.1786, 0, 0.9005], ["S", "4i", 0.2869, 0, 0.4057], ["S", "4i", 0.3426, 0, 0.7567], ["S", "4i", 0.453, 0, 0.2835]], "relaxed_in": "r²SCAN", "starting_structure": "a calculated one from the Materials Project"}, "values": {"band_gap_eV": 2.41, "gap_type": "indirect", "valence_top_at": "near k = (0, 0.51, 0)", "conduction_bottom_at": "zone-boundary point k = (1, 0, 0)", "least_direct_gap_eV": 3.01, "least_direct_gap_at": "zone-boundary point k = (1, 0, 0)", "numerical_error_eV": 0.12, "quasiparticle_weight_at_valence_top": 0.74, "quasiparticle_weight_at_conduction_bottom": 0.8, "gap_between_the_same_states_in_r²SCAN_eV": 1.71, "gap_between_the_same_states_with_bare_exchange_eV": 8.6, "band_gap_with_spin_orbit_eV": 2.4, "least_direct_gap_with_spin_orbit_eV": 3.0}, "ground_state": {"method": "r²SCAN", "program": "dft", "energy_above_hull_meV_per_atom": 3, "band_gap_eV": 1.71, "magnetic_order": "none"}, "notes_on_the_results": {"notes": ["On 15 k-points, with the screening and the empty bands cut off at 100 eV, G₀W₀'s gap is an unconverged 2.08 eV. Extrapolating the mesh, from 5 and 15 points, changes that by −0.01 eV. Extrapolating the basis, by runs with harder PAW files and cutoffs of up to 260 eV on a coarser mesh, and by a remainder that is fitted to higher cutoffs in small cells, changes it by +0.33 eV. An edge lies between the mesh's points, where the correction is interpolated. The numerical error is about ±0.12 eV, mostly from interpolating between the mesh's k-points.", "Spin–orbit coupling changes r²SCAN's gap by under 0.02 eV."]}, "run_times": {"this_property": ["G₀W₀@r²SCAN quasiparticle energies with their ground state, 3 runs (24 atoms): from 82 s (5 k-points, 1,306 bands, 100 eV screening cutoff) to 2.2 min (3 k-points, 2,660 bands, 165 eV screening cutoff) on 16 vCPUs, summing to 5.7 min.", "G₀W₀@r²SCAN quasiparticle energies with their ground state, 2 runs (24 atoms, 3 k-points): 2.1 min (1,306 bands, 100 eV screening cutoff) and 3.7 min (1,398 bands, 105 eV screening cutoff) on 4 vCPUs (Intel Xeon).", "G₀W₀@r²SCAN quasiparticle energies with their ground state (24 atoms, 3 k-points, 5,169 bands, 260 eV screening cutoff): 3.1 min on 60 vCPUs (AMD EPYC).", "r²SCAN single point with band energies, 2 runs (24 atoms, 24 k-points): 24 s (bands at 2 k-points) and 45 s (bands at 6 k-points) on 4 vCPUs (Intel Xeon).", "r²SCAN+SOC single point with band energies (24 atoms, 24 k-points, with a search for the band edges over many further k-points): 46 s on 16 vCPUs (Intel Xeon).", "Together these used 5.3 vCPU-hours."]}}